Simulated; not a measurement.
{"formula": "C7H7N2NdO8", "space_group": "P-1", "property": "orbital make-up of the electronic states", "method": {"name": "r²SCAN+rVV10, with Löwdin's projections of the states", "program": "our DFT code", "known_error": "In our tests on 61 crystals, our DFT code and VASP agreed within 0.05 eV on a centre and 1 point on a share nine times in ten, but another choice of orbitals often changes a share by 10 to 60% of itself, and typically moves a centre by 0.1 eV, or by 0.3 for an early metal's d and 0.7 for a metal's p."}, "notes": ["Our DFT code projects the states on free atoms' orbitals, made orthogonal by Löwdin's method, and our own script averages over energy, so counts and shares are approximate.", "A shell's centre is the mean energy of the middle 80% of its filled states, over all its element's atoms, and its marks are the means around their 10% and 90% points. Its count includes its share of the bonds, so a formally empty shell has one too.", "Energies are from the valence-band top, and states are counted down to −12 eV. A shell may have gaps between its marks, so its centre is a mean and needn't be a level. Weight in a distant band can pull a mark far out, and the centre too.", "The shares of the highest filled and the lowest empty state are means over any states that are degenerate with them. Those within 0.3 eV can differ, since a flatter band nearby can outweigh that state.", "The rest of the states lies in shells that aren't named, such as most elements' outer s, or in no orbital, as between the atoms. Most metals' empty p shells aren't projected on, so their neighbours' counts and shares take in part of that weight.", "The d shell of Nd is wide enough to take in part of the neighbours' states, so its weight in the filled states can be too high.", "The remaining notes are on the crystal's structure and ground state.", "Nd is calculated as trivalent, with its 4f electrons held in the core, so their moment and levels are left out. Its PAW file is pslibrary's, regenerated with an added f projector that was set by agreement with VASP.", "The gap in r²SCAN+rVV10 is usually too narrow, but the 4f levels that are left out, above all Pr's and Tb's, can really lie inside a wide gap, and make the real one narrower still."], "caution": "Some of these results are doubtful; see the notes after them.", "structure": {"cell": {"a": 7.787, "b": 8.568, "c": 8.639, "alpha": 115.43, "beta": 100.33, "gamma": 97.49}, "sites": [["Nd", "2i", 0.1609, 0.4182, 0.1766], ["C", "2i", 0.0726, 0.9951, 0.072], ["C", "2i", 0.1081, 0.3452, 0.7515], ["C", "2i", 0.227, 0.2211, 0.7469], ["C", "2i", 0.2429, 0.0895, 0.5889], ["C", "2i", 0.4198, 0.131, 0.9038], ["C", "2i", 0.4349, -0.0022, 0.7453], ["C", "2i", 0.4405, 0.5239, 0.5655], ["O", "2i", 0.0058, 0.3243, 0.6123], ["O", "2i", 0.0571, 0.849, 0.0761], ["O", "2i", 0.0785, 0.7026, 0.715], ["O", "2i", 0.1127, 0.4672, 0.9039], ["O", "2i", 0.1931, 0.1325, 0.1733], ["O", "2i", 0.2816, 0.5239, 0.5023], ["O", "2i", 0.3009, 0.7238, 0.2508], ["O", "2i", 0.4903, 0.4407, 0.2779], ["N", "2i", 0.3125, 0.2393, 0.9045], ["N", "2i", 0.3446, 0.976, 0.5888], ["H", "2i", 0.023, 0.7165, 0.6124], ["H", "2i", 0.1602, 0.6283, 0.6651], ["H", "2i", 0.172, 0.0748, 0.4613], ["H", "2i", 0.2287, 0.7717, 0.1848], ["H", "2i", 0.3251, 0.8123, 0.3784], ["H", "2i", 0.495, 0.152, 0.0321], ["H", "2i", 0.4767, 0.0901, 0.2545]], "relaxed_in": "r²SCAN+rVV10", "starting_structure": "a measured one from the Crystallography Open Database"}, "values": {"filled_shells": {"Nd 5d": {"electrons_per_atom": 1.1, "centre_eV": -3.34, "lower_mark_eV": -7.0, "upper_mark_eV": -0.8}, "C 2p": {"electrons_per_atom": 2.3, "centre_eV": -5.56, "lower_mark_eV": -10.4, "upper_mark_eV": -1.1}, "O 2p": {"electrons_per_atom": 4.7, "centre_eV": -3.09, "lower_mark_eV": -6.8, "upper_mark_eV": -0.6}, "N 2p": {"electrons_per_atom": 3.5, "centre_eV": -4.0, "lower_mark_eV": -9.7, "upper_mark_eV": -0.7}, "H 1s": {"electrons_per_atom": 0.5, "centre_eV": -6.09, "lower_mark_eV": -9.2, "upper_mark_eV": -3.2}}, "shares_within_0.3_eV_of_the_valence_band_top_percent": {"O 2p": 61, "N 2p": 14, "C 2p": 13, "H 1s": 2, "Nd 5d": 1, "the rest": 9}, "shares_within_0.3_eV_of_the_conduction_band_bottom_percent": {"N 2p": 45, "C 2p": 42, "O 2p": 8, "Nd 5d": 1, "the rest": 3}, "shares_of_the_highest_filled_state_percent": {"O 2p": 80, "C 2p": 9, "H 1s": 1, "N 2p": 1, "Nd 5d": 1, "the rest": 9}, "shares_of_the_lowest_empty_state_percent": {"N 2p": 48, "C 2p": 40, "O 2p": 6, "Nd 5d": 1, "the rest": 4}}, "ground_state": {"method": "r²SCAN+rVV10", "program": "our DFT code", "energy_above_hull_meV_per_atom": 147, "magnetic_order_without_4f_moments": "none"}, "notes_on_the_results": {"notes": ["What a shell has below the lowest energy that is counted, as in the 2s bands of N, O and F, is left out, so its count can be short. That limit may run through a band here, so the marks and centres of C 2p may depend on it."]}, "run_times": {"this_property": ["Our DFT code, r²SCAN+rVV10 single point with density of states (50 atoms, 4×4×4 k-mesh, 8×8×8 k-mesh for the density of states): 2.6 min on 16 vCPUs (AMD EPYC)."]}}